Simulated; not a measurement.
{"formula": "Ca2ZrSnO6", "space_group": "R3", "property": "surface energy and band edges", "of": {"face": "(0 1 -1 2)", "terminations": ["2 O, with 2 Ca at 0.22 Å beneath it as cut", "2 O, with ZrSn at 0.27 Å beneath it as cut"]}, "method": {"name": "r²SCAN on a slab", "program": "dft"}, "notes": ["The cut breaks 6.2 Ca–O (2.33 to 2.34 Å), 3.1 Sn–O (2.04 Å) and 3.1 Zr–O (2.06 Å) bonds per nm², for the two new faces together.", "The slab's two sides differ, so its energy and stress are their means, and any pair of numbers is in the order of the terminations.", "The slab is bare and stoichiometric. A learned potential (PET-OMat) chose its cut.", "The values leave out spin–orbit coupling.", "The remaining notes are on the crystal's structure and ground state.", "The gap in r²SCAN is typically 20 to 30% too narrow, by our tests."], "caution": "Some of these results are doubtful; see the notes after them.", "values": {"mean_surface_energy_J_per_m2": null, "ionisation_energy_eV": null, "electron_affinity_eV": null}, "structure": {"cell": {"a": 5.631, "c": 14.148}, "sites": [["Ca", "3a", 0, 0, 0], ["Ca", "3a", 0, 0, 0.4991], ["Zr", "3a", 0, 0, 0.2274], ["Sn", "3a", 0, 0, 0.7259], ["O", "9b", 0.0771, 0.344, 0.799], ["O", "9b", 0.0805, 0.732, 0.3002]], "relaxed_in": "r²SCAN", "starting_structure": "a calculated one from the Alexandria database", "slab": {"atoms": 50, "thickness_A": 20.1, "surface_cell": {"a": 5.63, "b": 5.73, "gamma": 90.0}}}, "ground_state": {"method": "r²SCAN", "program": "dft", "energy_above_hull_meV_per_atom": 21, "magnetic_order": "none"}, "notes_on_the_results": {"notes": ["As cut, the slab has an electric field inside, from a polar cut or from charge that passes between its sides, and it wasn't relaxed. Another termination of this face needn't have one. Such a field tilts a slab's levels, and makes its energy depend on its thickness. So its figures are unreliable, and none is given as a value.", "The remaining notes are on the crystal's structure and ground state.", "The crystal lies 21 meV per atom above another structure of this formula, one from our own calculations in space group P2_1/c."], "on_the_method": {"known_error": "None applies, since it gives no value."}}, "run_times": {"this_property": ["The learned potential PET-OMat, first guess at the structure, which DFT may not use (10 atoms): 7 s on 4 vCPUs (AMD EPYC).", "The learned potential PET-OMat, screening and relaxations of candidate slabs, 5 runs (at most 128 atoms): from 80 s (1 face) to 6.0 min (13 faces) on 16 vCPUs, summing to 13 min.", "r²SCAN single point, 26 runs: from 19 s (40 atoms, 6 k-points, cell with vacuum) to 15 min (100 atoms, 60 k-points, cell with vacuum) on 16 vCPUs, summing to 77 min.", "r²SCAN single point, 6 runs: from 12 s (10 atoms, 96 k-points) to 26 s (20 atoms, 54 k-points) on 4 vCPUs (Intel Xeon), summing to 95 s.", "r²SCAN relaxation in a fixed cell, 5 runs (cell with vacuum): from 32 s (40 atoms, 6 k-points, 7 steps) to 14 min (100 atoms, 28 k-points, 9 steps) on 16 vCPUs, summing to 20 min.", "HSE06 single point with band energies (10 atoms, 50 k-points, bands at 4 k-points): 15 s on 16 vCPUs (AMD EPYC).", "r²SCAN single point with band energies, 2 runs (10 atoms, bands at 1 k-point): 6 s (50 k-points) and 6 s (4×4×4 k-mesh) on 4 vCPUs (Intel Xeon).", "r²SCAN single point with band energies (60 atoms, 12 k-points, bands at 29 k-points, cell with vacuum): 1.9 min on 16 vCPUs (Intel Xeon).", "HSE06 single point, 2 runs (cell with vacuum): 89 s (40 atoms, 6 k-points) and 5.5 min (60 atoms, 12 k-points) on 16 vCPUs (Intel Xeon).", "Together these used 32 vCPU-hours.", "These runs were for 7 cuts of its faces together."]}}